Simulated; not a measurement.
{"formula": "MgZnSe2", "space_group": "Pmc2_1", "property": "effective masses", "method": {"name": "r²SCAN+rVV10 without spin–orbit coupling or phonons, as the bare bands' conductivity masses, averaged over each edge's carriers at 300 K", "program": "The DFT code and BoltzTraP2 26.3.1", "known_error": "In our tests against HSE06 with spin–orbit coupling, r²SCAN's mean masses were 8% off for the electrons of 12 semiconductors and 13% off for the holes of nine, which were mostly too light."}, "notes": ["A carrier's mass is the harmonic mean over directions.", "The distance to the next band is the least at one k-point, among the states within 0.1 eV of the edge.", "The remaining notes are on the crystal's structure and ground state.", "The gap in r²SCAN+rVV10 is typically 20 to 30% too narrow, by our tests."], "values": {"electron_mass_mₑ": 0.18, "electron_masses_by_direction_mₑ": {"along a": 0.16, "along c": 0.19, "along b": 0.2}, "electron_density_of_states_mass_mₑ": 0.18, "effective_density_of_conduction_states_at_300_K_per_cm3": 1.9e+18, "conduction_bottom_at": "Γ", "distance_to_the_next_conduction_band_eV": 0.91, "hole_mass_mₑ": 1.4, "hole_masses_by_direction_mₑ": {"along a": 1.1, "along c": 1.6, "along b": 1.7}, "hole_density_of_states_mass_mₑ": 2.0, "effective_density_of_valence_states_at_300_K_per_cm3": 7.3e+19, "valence_top_at": "Γ", "distance_to_the_next_valence_band_eV": 0.0}, "structure": {"cell": {"a": 4.081, "b": 7.11, "c": 6.685}, "sites": [["Mg", "2a", 0, 0.1706, 0], ["Zn", "2b", 0.5, 0.3363, 0.4994], ["Se", "2a", 0, 0.1738, 0.3841], ["Se", "2b", 0.5, 0.3436, 0.8662]], "relaxed_in": "r²SCAN+rVV10", "starting_structure": "a calculated one from the Alexandria database"}, "ground_state": {"method": "r²SCAN+rVV10", "program": "dft", "energy_above_hull_meV_per_atom": 27, "magnetic_order": "none"}, "run_times": {"this_property": ["r²SCAN+rVV10 single point with band energies, 2 runs (8 atoms, 54 k-points): 11 s (bands at 60 k-points) and 11 s (bands at 91 k-points) on 4 vCPUs (AMD EPYC).", "r²SCAN+rVV10 single point with band energies, 4 runs (8 atoms, 54 k-points): from 9 s (bands at 134 k-points) to 13 s (bands at 320 k-points) on 16 vCPUs (AMD EPYC), summing to 41 s.", "BoltzTraP2, band interpolation and Boltzmann transport (8 atoms, 5 bands, 502 irreducible k-points): 19 s on 4 vCPUs (AMD EPYC).", "Together these used 14 vCPU-minutes."]}}